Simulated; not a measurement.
{"formula": "CeO2", "space_group": "Fm-3m", "property": "relaxed structure and ground state", "method": {"name": "LAK", "program": "VASP 6.6.1", "in_general": "The crystal is relaxed with density functional theory in VASP, a plane-wave PAW code, using LAK, a meta-GGA functional, with spin. DFT starts from a learned potential's guess (PET-MAD or PET-OMat) where that lies near the starting structure, and from the starting structure too where the guess goes far. A few collinear magnetic orders are tried wherever a moment survives, and the relaxation keeps the starting symmetry unless such an order lowers it. All this is at 0 K, for perfectly ordered crystals, without zero-point energy, spin–orbit coupling, a Hubbard U or long-range dispersion forces. VASP gives the energies, forces and stresses, and our own optimiser moves the atoms and the cell, with the stress corrected for the finite cutoff."}, "values": {"volume_Å3_per_atom": 13.83, "density_g_per_cm3": 6.89, "formation_energy_eV_per_atom": -3.715, "band_gap_eV": 2.15, "least_direct_gap_eV": 2.25, "magnetic_order": "none"}, "structure": {"cell": {"a": 5.495}, "sites": [["Ce", "4a", 0, 0, 0], ["O", "8c", 0.25, 0.25, 0.25]], "relaxed_in": "LAK", "starting_structure": "a measured one from the Crystallography Open Database", "before_relaxation": {"space_group": "Fm-3m", "cell": {"a": 5.41}, "sites": [["Ce", "4a", 0, 0, 0], ["O", "8c", 0.25, 0.25, 0.25]]}}, "measured": ["Measured at 295 K: a = 5.410 Å (Artini et al., Inorganic Chemistry, 2015; COD 4343161). The relaxed volume is 4.8% larger."], "notes_on_the_results": {"notes": ["Relaxed CeO₂: space group Fm-3m, 3 atoms in the primitive cell, 13.83 Å³ per atom, 6.89 g/cm³", "Neighbours: Ce has 8 O at 2.38 Å [CeO₈ cube]. O has 4 Ce at 2.38 Å. The shortest Ce–Ce distance is 3.89 Å.", "Formation energy: −3.715 eV per atom, from fcc Ce (space group Fm-3m, antiferromagnetic in LAK) and O₂ molecules.", "Magnetism: no moments survive from a start with parallel spins.", "Band gap (LAK): 2.15 eV, indirect, from a point near k = (0.53, 0.53, 0) to L. The least direct gap is 2.25 eV, at a point near k = (0.57, 0.57, 0). Here k is in the reciprocal axes of the conventional cell."]}, "run_times": {"this_calculation": ["VASP, LAK single point, 2 runs (3 atoms): 40 s (8×8×8 k-mesh) and 3.5 min (5×5×5 k-mesh, spin-polarised, light settings) on 4 vCPUs (AMD EPYC).", "The learned potential PET-OMat, finite-difference Hessian to precondition DFT's relaxation (3 atoms): 11 s on 4 vCPUs (AMD EPYC).", "VASP, LAK relaxation (3 atoms, 5×5×5 k-mesh, 3 steps): 65 s on 4 vCPUs (AMD EPYC).", "VASP, LAK single point with band energies (3 atoms, 6×6×6 k-mesh, bands at 91 k-points): 70 s on 4 vCPUs (AMD EPYC).", "Together these used 27 vCPU-minutes."]}}